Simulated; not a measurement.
{"formula": "Fe2TiAl", "space_group": "P4/mmm", "property": "plasma frequency and Fermi velocity", "method": {"name": "r²SCAN", "program": "The DFT code and BoltzTraP2 26.3.1", "known_error": "In our tests on 28 metals, its plasma frequencies missed the measured ones by 13% in the median and were mostly too high, most of all in the magnets Fe and FeSn, at 1.7 and 2.6 times the measured."}, "notes": ["BoltzTraP2 interpolated the bands from 354 irreducible k-points. The sums over the Fermi surface are at 300 K, without spin–orbit coupling. The plasma frequency is Drude's, unscreened. All electrons are taken to have one mean free path λ, which isn't calculated. Correlations that make electrons heavier are left out.", "These are the figures of the magnetic order that is given, and can change much with that order.", "The remaining notes are on the crystal's structure and ground state.", "r²SCAN puts the magnetic metals Cr, Fe and Co too low in energy beside many of their compounds, so one that has been made can seem unstable, most of all where that element is among its competing phases.", "r²SCAN can give a metal moments that are too large, or that the real one lacks, and can choose the wrong order."], "caution": "The crystal's structure or ground state is in some doubt; see the notes after the results.", "structure": {"cell": {"a": 3.083, "c": 5.516}, "sites": [["Fe", "2g", 0, 0, 0.2631], ["Ti", "1c", 0.5, 0.5, 0], ["Al", "1d", 0.5, 0.5, 0.5]], "relaxed_in": "r²SCAN", "starting_structure": "a calculated one from the Open Quantum Materials Database"}, "values": {"plasma_frequency_eV": 4.37, "rms_fermi_velocity_1e5_m_per_s": 4.35, "resistivity_times_mean_free_path_1e-16_ohm_m2": 12.5, "lowest_plasma_frequency_eV": 3.83, "highest_plasma_frequency_eV": 4.62, "resistivity_times_mean_free_path_along_best_axis_1e-16_ohm_m2": 11.7, "resistivity_times_mean_free_path_along_worst_axis_1e-16_ohm_m2": 12.9, "spin_polarisation_of_current_percent": 58}, "ground_state": {"method": "r²SCAN", "program": "dft", "energy_above_hull_meV_per_atom": 89, "magnetic_order": "ferrimagnetic"}, "notes_on_the_results": {"notes": ["The plasma frequency is 4.62 eV in the ab plane and 3.83 along c, with a root mean square of 4.37.", "The resistivity times λ is 12.9 × 10⁻¹⁶ Ω m² in the ab plane and 11.7 along c, with a harmonic mean of 12.5.", "The mean plasma frequency is 3.88 eV for the majority spin and 2.01 eV for the minority spin, which add in squares. In these sums the two spins have 0.26 and 0.25 states per eV and atom, with root-mean-square velocities of 5.40 and 2.85 × 10⁵ m/s. With one relaxation time, the current's spin polarisation is 58%, in favour of the majority spin.", "The remaining notes are on the crystal's structure and ground state.", "Another structure of this formula, one from the Materials Project in space group Fm-3m, lies 46 meV per atom below the crystal."]}, "run_times": {"this_property": ["r²SCAN single point with band energies (4 atoms, 3,872 k-points, bands at 147 k-points, spin-polarised): 36 s on 4 vCPUs (Intel Xeon).", "r²SCAN single point with band energies, 2 runs (4 atoms, 3,872 k-points, spin-polarised): 10 s (bands at 354 k-points) and 10 s (bands at 320 k-points) on 16 vCPUs (Intel Xeon).", "BoltzTraP2, band interpolation and Boltzmann transport, 2 runs (4 atoms, 9 bands): 9 s (147 irreducible k-points) and 9 s (354 irreducible k-points) on 4 vCPUs (AMD EPYC).", "Together these used 8.9 vCPU-minutes."]}}